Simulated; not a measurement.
{"formula": "Ba3MgTa2O9", "space_group": "P-3m1", "property": "the electronic and static permittivities, Born charges and optical vibrations at Γ", "method": {"name": "the dielectric response, starting from the crystal as relaxed in r²SCAN", "program": "our DFT code", "run_in": "r²SCAN", "as_run": ["Our DFT code calculated the response to a field and the vibrations at Γ by perturbation theory in r²SCAN, for the relaxed crystal."], "by_quantity": ["birefringence: r²SCAN, of the electrons alone, at long wavelengths; in size", "refractive index: r²SCAN, of the electrons alone, at long wavelengths"], "in_general": "Perturbation theory gives the electronic permittivity and, except in most magnets, the Born charges. Where it can't take the ground state's functional, another stands in. Harmonic vibrations give the ions' part. Against measurements, r²SCAN's electronic permittivity was typically 5% off (HSE06's 2%), at worst 31% high or 66% low, and the top frequency 3%. Across 120 crystals, r²SCAN's static permittivity was typically 4% off below 20, and 21% above. Our DFT code gives the electrons' response and force constants. A repeat uses VASP. Our own scripts take slopes where runs give only forces or Berry phases, impose symmetry and sum rules, find the modes, and apply Gonze and Lee's formulas."}, "notes": ["Our DFT code calculated the response to a field and the vibrations at Γ by perturbation theory in r²SCAN, for the relaxed crystal."], "structure": {"cell": {"a": 5.781, "c": 7.102}, "sites": [["Ba", "1a", 0, 0, 0], ["Ba", "2d", "1/3", "2/3", 0.3363], ["Mg", "1b", 0, 0, 0.5], ["Ta", "2d", "1/3", "2/3", 0.823], ["O", "3e", 0.5, 0, 0], ["O", "6i", 0.1719, 0.8281, 0.6752]], "relaxed_in": "r²SCAN", "starting_structure": "a measured one from the Crystallography Open Database"}, "values": {"electronic_permittivity": 4.25, "static_permittivity": 28.0, "refractive_index": 2.062, "birefringence": 0.024, "lowest_optical_vibration_at_Γ_in_cm⁻¹": 100, "highest_vibration_at_Γ_without_the_longitudinal_shift_in_cm⁻¹": 812, "highest_vibration_at_Γ_with_the_longitudinal_shift_in_cm⁻¹": 813}, "notes_on_the_results": {"notes": ["Electronic permittivity ε∞, with the ions held: 4.29 in the plane of a and b and 4.19 along c, with a mean of 4.25. Well below the gap and above the vibrations, the mean gives a refractive index of 2.062, and the birefringence is 0.024, with the lower index for a field along c.", "Born charges in e, as means over directions: Ba1 +2.73 (principal values +2.16, +3.02 and +3.02), Ba2 +2.78, Mg +2.76, Ta +6.33, O1 −2.87 (principal values −4.91, −1.88 and −1.81), O2 −2.52 (principal values −3.54, −2.01 and −2.00).", "Static permittivity, with the ions free and the cell held: 30.5 in the plane of a and b and 22.9 along c, with a mean of 28.0. Of the 23.7 that the ions add to the mean, 11.7 comes from the vibration at 212 cm⁻¹ (kinetic energy 75% O and 24% Ta), 3.66 from that at 134 cm⁻¹ (62% Ba, 23% Ta and 14% O) and 3.60 from that at 270 cm⁻¹ (64% O, 19% Ta and 15% Mg). The lowest vibration that adds 0.1 or more is at 100 cm⁻¹ (92% Ba), and adds 0.13. The polar vibrations' mean frequency, weighted by what each adds and taken over inverse squares, is 186 cm⁻¹.", "Optical vibrations at Γ, without the longitudinal shift, run from 100 to 812 cm⁻¹, and number 42. The lowest one's kinetic energy is 92% Ba, and the highest one's 99% O. With the field that a long polar wave brings, the highest frequency in any direction is 813 cm⁻¹."]}, "run_times": {"this_calculation": ["Our DFT code, r²SCAN DFPT Γ-point phonons, permittivity and Born charges with their ground state (15 atoms, 4×4×4 k-mesh, 4×4×4 k-mesh for the field's response in a reduced basis): 2.9 min on 16 vCPUs (AMD EPYC)."]}}